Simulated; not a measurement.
{"formula": "BaYCuTeSe2", "space_group": "Cmcm", "property": "orbital make-up of the electronic states", "method": {"name": "r²SCAN+rVV10, with Löwdin's projections of the states", "program": "our DFT code", "known_error": "In our tests on 61 crystals, our DFT code and VASP agreed within 0.05 eV on a centre and 1 point on a share nine times in ten, but another choice of orbitals often changes a share by 10 to 60% of itself, and typically moves a centre by 0.1 eV, or by 0.3 for an early metal's d and 0.7 for a metal's p."}, "notes": ["Our DFT code projects the states on free atoms' orbitals, made orthogonal by Löwdin's method, and our own script averages over energy, so counts and shares are approximate.", "A shell's centre is the mean energy of the middle 80% of its filled states, over all its element's atoms, and its marks are the means around their 10% and 90% points. Its count includes its share of the bonds, so a formally empty shell has one too.", "Energies are from the valence-band top, and states are counted down to −12 eV, or −17 for Ba 5p, Y 4d, Te 5s, Te 5p and Se 4p. A shell may have gaps between its marks, so its centre is a mean and needn't be a level. Weight in a distant band can pull a mark far out, and the centre too.", "The shares of the highest filled and the lowest empty state are means over any states that are degenerate with them. Those within 0.3 eV can differ, since a flatter band nearby can outweigh that state.", "The rest of the states lies in shells that aren't named, such as most elements' outer s, or in no orbital, as between the atoms. Most metals' empty p shells aren't projected on, so their neighbours' counts and shares take in part of that weight.", "The empty d shell of Ba is projected on for the shares, and not for the counts.", "The d shells of Ba and Y are wide enough to take in part of the neighbours' states, so their weight in the filled states can be too high.", "These states are calculated without spin–orbit coupling, which would split Ba 5p, Se 4p and Te 5p.", "The remaining notes are on the crystal's structure and ground state.", "r²SCAN+rVV10 puts Cu's and Ag's filled d levels too high, so such a compound's gap is typically 0.6 to 1.1 eV too narrow, and can close."], "values": {"filled_shells": {"Ba 5p": {"electrons_per_atom": 6.0, "centre_eV": -13.48, "lower_mark_eV": -14.0, "upper_mark_eV": -12.4}, "Y 4d": {"electrons_per_atom": 1.9, "centre_eV": null, "lower_mark_eV": null, "upper_mark_eV": -1.2}, "Cu 3d": {"electrons_per_atom": 9.8, "centre_eV": -2.14, "lower_mark_eV": -3.3, "upper_mark_eV": -0.9}, "Te 5s": {"electrons_per_atom": 1.7, "centre_eV": -11.16, "lower_mark_eV": -11.7, "upper_mark_eV": -9.5}, "Te 5p": {"electrons_per_atom": 4.9, "centre_eV": -2.78, "lower_mark_eV": -4.5, "upper_mark_eV": -0.8}, "Se 4p": {"electrons_per_atom": 5.0, "centre_eV": -2.79, "lower_mark_eV": -4.2, "upper_mark_eV": -1.1}}, "shares_within_0.3_eV_of_the_valence_band_top_percent": {"Te 5p": 40, "Cu 3d": 29, "Se 4p": 23, "Ba 5d": 3, "Y 4d": 2, "the rest": 2}, "shares_within_0.3_eV_of_the_conduction_band_bottom_percent": {"Y 4d": 49, "Ba 5d": 38, "Se 4p": 3, "Cu 3d": 3, "Te 5p": 1, "the rest": 6}, "shares_of_the_highest_filled_state_percent": {"Te 5p": 47, "Cu 3d": 25, "Se 4p": 24, "Ba 5d": 2, "the rest": 2}, "shares_of_the_lowest_empty_state_percent": {"Y 4d": 48, "Ba 5d": 39, "Cu 3d": 5, "Se 4p": 2, "Te 5p": 1, "the rest": 6}}, "structure": {"cell": {"a": 4.211, "b": 14.361, "c": 11.127}, "sites": [["Ba", "4c", 0, 0.2317, 0.25], ["Y", "4a", 0, 0, 0], ["Cu", "4c", 0, 0.5294, 0.25], ["Te", "4c", 0, 0.9194, 0.25], ["Se", "8f", 0, 0.3729, 0.5679]], "relaxed_in": "r²SCAN+rVV10", "starting_structure": "a calculated one from the Open Quantum Materials Database"}, "ground_state": {"method": "r²SCAN+rVV10", "program": "our DFT code", "energy_above_hull_meV_per_atom": 33, "magnetic_order": "none"}, "notes_on_the_results": {"notes": ["Part of Y 4d lies far down, among the s bands, which pull its lower mark down to −10.8 eV, and can pull its centre too, which comes out at −3.49 eV, so neither is given as a value.", "The highest energy at which Ba 5p holds most of the states is −13.24 eV, and the next band begins 0.15 eV above that."]}, "run_times": {"this_property": ["Our DFT code, r²SCAN+rVV10 single point with density of states, 2 runs (12 atoms, 108 k-points, 980-point k-mesh for the density of states): 45 to 54 s each on 16 vCPUs (AMD EPYC).", "Of these, the runs added for the analysis of the shells (methods run: r²SCAN+rVV10) used 14 vCPU-minutes.", "Of these, the runs added for the analysis of the band edges (methods run: r²SCAN+rVV10) used 12 vCPU-minutes.", "A calculation may also rest on runs that weren't added for it."]}}